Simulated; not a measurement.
{"formula": "In3AlF6", "space_group": "Fm-3m", "property": "phonon spectrum", "method": {"name": "harmonic phonons by finite displacements in r²SCAN", "program": "Our DFT code for the forces and phonopy 4.13 for the interpolation, with our own scripts for the force constants and sums", "known_error": "In our tests of r²SCAN, 11 of 136 crystals with a measured structure had an imaginary mode, and in 7 crystals whose lowest mode was at 20i to 73i cm⁻¹, VASP's lay within 9 cm⁻¹ of it."}, "notes": ["The force constants are from frozen waves at 6 distinct wavevectors, on a superlattice that is at least 17 Å across.", "The LO–TO splitting is from Born charges and ε∞ found by perturbation theory in our DFT code with r²SCAN.", "The optical frequencies at Γ are without the shift of the longitudinal modes.", "The zone's boundary is listed only where a wave doubles the cell.", "The dispersion's lines are in the reciprocal axes of the conventional cell, and run from Γ up to the wave that doubles the primitive cell. A point with * is interpolated, which is least sure for the lowest branches, and can make a real mode imaginary. At ζ = 0 the longitudinal modes have their shift for that direction. A mode with * that lies below the lowest calculated one may be the interpolation's own error.", "A negative frequency is an imaginary one.", "The remaining notes are on the crystal's structure and ground state.", "The gap of a halide in r²SCAN is typically 25 to 35% too narrow, by our tests."], "caution": "Some of these results are doubtful; see the notes after them.", "values": {"has_imaginary_modes": true, "most_imaginary_frequency_cm-1": -89, "most_imaginary_at": "L", "highest_frequency_cm-1": 611, "optical_frequencies_at_gamma_cm-1": [-75, -75, -75, -57, -57, -57, 22, 22, 22, 74, 74, 74, 170, 170, 170, 261, 261, 261, 355, 355, 355, 376, 376, 544, 544, 544, 545], "highest_longitudinal_frequency_at_gamma_cm-1": 611, "frequencies_at_zone_boundary_cm-1": {"L": [-89, -89, -73, -34, -34, -26, -26, -10, 29, 48, 48, 77, 77, 95, 119, 166, 166, 170, 269, 269, 286, 337, 337, 363, 363, 378, 533, 560, 560, 601], "X": [-86, -86, -74, -62, -62, -61, -24, -20, -20, 5, 5, 72, 74, 81, 81, 163, 163, 171, 274, 274, 293, 359, 359, 376, 384, 410, 540, 543, 543, 551]}, "dispersion_cm-1": {"(ζ, 0, 0)": {"ζ = 0": [-75, -75, -75, -57, -57, 0, 0, 0, 22, 22, 22, 59, 75, 75, 160, 170, 170, 170, 261, 261, 261, 355, 355, 357, 376, 376, 544, 544, 545, 611], "ζ = 1/2": [-83, -83, -75, -56, -56, -29, -29, -8, 28, 28, 52, 73, 78, 78, 114, 166, 166, 171, 268, 268, 277, 357, 357, 359, 376, 385, 540, 544, 544, 597], "ζ = 1": [-86, -86, -74, -62, -62, -61, -24, -20, -20, 5, 5, 72, 74, 81, 81, 163, 163, 171, 274, 274, 293, 359, 359, 376, 384, 410, 540, 543, 543, 551]}, "(ζ, ζ, 0)": {"ζ = 0": [-75, -75, -75, -57, -57, 0, 0, 0, 22, 22, 22, 59, 75, 75, 160, 170, 170, 170, 261, 261, 261, 355, 355, 357, 376, 376, 544, 544, 545, 611], "ζ = 1/2": [-89, -87, -77, -51, -34, -26, -9, -8, 18, 38, 46, 77, 77, 85, 108, 165, 167, 168, 269, 275, 280, 337, 363, 365, 371, 378, 536, 545, 560, 591], "ζ = 2/3*": [-92, -85, -81, -47, -34, -23, -16, -15, 10, 32, 34, 70, 76, 79, 93, 163, 166, 168, 272, 280, 282, 344, 364, 372, 374, 388, 534, 547, 557, 573], "ζ = 1": [-86, -86, -74, -62, -62, -61, -24, -20, -20, 5, 5, 72, 74, 81, 81, 163, 163, 171, 274, 274, 293, 359, 359, 376, 384, 410, 540, 543, 543, 551]}, "(ζ, ζ, ζ)": {"ζ = 0": [-75, -75, -75, -57, -57, 0, 0, 0, 22, 22, 22, 59, 75, 75, 160, 170, 170, 170, 261, 261, 261, 355, 355, 357, 376, 376, 544, 544, 545, 611], "ζ = 1/4*": [-83, -83, -75, -48, -48, -19, -16, -16, 33, 33, 41, 67, 76, 76, 144, 168, 168, 170, 265, 265, 276, 348, 348, 366, 370, 370, 539, 551, 551, 606], "ζ = 1/2": [-89, -89, -73, -34, -34, -26, -26, -10, 29, 48, 48, 77, 77, 95, 119, 166, 166, 170, 269, 269, 286, 337, 337, 363, 363, 378, 533, 560, 560, 601]}}, "density_of_states": {"bin_width_cm-1": 40, "percent_of_modes": [8, 11, 4, 1, 10, 0, 7, 3, 5, 11, 0, 0, 0, 10, 3, 1], "percent_imaginary": 26.5}, "mean_frequency_cm-1": null, "zero_point_energy_meV_per_atom": null, "vibrational_entropy_J_per_K_mol_atoms": null, "isochoric_heat_capacity_J_per_K_mol_atoms": null}, "structure": {"cell": {"a": 8.784}, "sites": [["In", "4a", 0, 0, 0], ["In", "8c", 0.25, 0.25, 0.25], ["Al", "4b", 0.5, 0.5, 0.5], ["F", "24e", 0.2937, 0, 0]], "relaxed_in": "r²SCAN", "starting_structure": "a calculated one from the Alexandria database"}, "ground_state": {"method": "r²SCAN", "program": "our DFT code", "energy_above_hull_meV_per_atom": 113, "magnetic_order": "none"}, "notes_on_the_results": {"notes": ["There are imaginary modes at 6 of the 6 wavevectors that were calculated. The lowest calculated mode is 89i cm⁻¹ at L. It has 98% of its kinetic energy on F. F moves furthest. So the crystal would distort at 0 K, unless zero-point motion prevents it. Heat can make such a structure stable, which harmonic phonons can't show.", "The sums over the modes don't count as values, since they need every mode to be real. With every imaginary mode, which is 26.5% of all, taken as a real one of the same size, the sums over the zone give a mean frequency of 207 cm⁻¹, a zero-point energy of 38.5 meV per atom, and at 298 K an entropy of 39.7 and a heat capacity of 22.0 J/(K·mol of atoms). The lowest gap in the spectrum runs from 171 to 261 cm⁻¹."]}, "run_times": {"this_property": ["Our DFT code, r²SCAN single point, 5 runs (10 atoms, 128 k-points): 9 to 46 s each on 4 vCPUs (Intel Xeon), summing to 2.7 min.", "Our DFT code, r²SCAN single point, 20 runs: from 17 s (20 atoms, 64 k-points) to 1.7 min (40 atoms, 32 k-points) on 16 vCPUs, summing to 14 min.", "Our DFT code, r²SCAN DFPT permittivity and Born charges with their ground state (10 atoms, 5×5×5 k-mesh, further k-points of its own for the field's response): 20 s on 4 vCPUs (Intel Xeon).", "phonopy, phonon spectrum and thermal properties from given force constants (10 atoms): 3 s on 4 vCPUs (AMD EPYC).", "phonopy, phonon density of states from given force constants (10 atoms): 2 s on 4 vCPUs (AMD EPYC).", "phonopy, phonon dispersion from given force constants (10 atoms): 2 s on 4 vCPUs (AMD EPYC).", "Together these used 3.9 vCPU-hours."]}}